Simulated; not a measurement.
{"formula": "CSO3ClF3", "space_group": "P2_1/c", "property": "refractive index and optical absorption", "method": {"name": "r²SCAN+rVV10 by independent particles, moved to HSE06's gap, without excitons, local fields, phonons or spin–orbit coupling", "program": "dft", "known_error": "In our tests on three crystals of molecules or rare-gas atoms the refractive index was 6 to 9% too high, partly because their relaxed cells are denser than the measured ones."}, "notes": ["Local fields, which are strong in a molecule or a molecular ion, would lower the index most along its bonds, and can halve the birefringence, though they hardly changed a carbonate's.", "The onsets rest on HSE06's gap, which is too narrow in such crystals, and leave out excitons, which lower a real edge and so take back much of that error, or reverse it. In our two tests, that gap lay 0.3 and 0.4 eV above the measured edge of absorption.", "The remaining notes are on the crystal's structure and ground state.", "In a crystal of molecules, the gap in r²SCAN+rVV10 was typically 35 to 45% narrower than by G₀W₀ in our tests."], "values": {"refractive_index_at_long_wavelengths": 1.55, "electronic_permittivity": 2.4, "refractive_index_at_589_nm": 1.56, "refractive_index_at_589_nm_by_polarisation": {"at 28° from c": 1.52, "along b": 1.55, "at 50° from a": 1.62}, "birefringence_at_long_wavelengths": 0.098, "birefringence_at_589_nm": 0.107, "abbe_number": 63, "onset_of_direct_absorption_at_1_per_μm_eV": 6.64, "onset_above_band_gap_eV": 0.03, "onset_of_direct_absorption_at_10_per_μm_eV": 7.4, "direct_absorption_at_589_nm_per_μm": 0, "efficiency_of_an_ideal_solar_cell_0.5_μm_thick_by_direct_absorption_percent": 0.0}, "structure": {"cell": {"a": 4.982, "b": 22.094, "c": 5.096, "beta": 111.99}, "sites": [["C", "4e", 0.2125, 0.068, 0.3238], ["S", "4e", 0.0204, 0.1613, 0.5206], ["Cl", "4e", 0.387, 0.1889, 0.8249], ["O", "4e", 0.1125, 0.6169, 0.8667], ["O", "4e", 0.1284, 0.713, 0.1285], ["O", "4e", 0.1457, 0.1298, 0.3035], ["F", "4e", 0.0269, 0.5351, 0.269], ["F", "4e", 0.3611, 0.0591, 0.1607], ["F", "4e", 0.3697, 0.052, 0.5875]], "relaxed_in": "r²SCAN+rVV10", "starting_structure": "a calculated one from the Materials Project"}, "ground_state": {"method": "r²SCAN+rVV10", "program": "dft", "energy_above_hull_meV_per_atom": 69, "magnetic_order": "none"}, "notes_on_the_results": {"notes": ["Every transition is moved up by 1.24 eV, which makes the least direct gap 6.62 eV, as in HSE06. That is also its band gap, to within 0.02 eV.", "The transition across r²SCAN+rVV10's least direct gap, at Γ, is weak: its Kane energy 2|p|²/m is 0.03 eV, as a mean over polarisations. Several states lie at each end, and the Kane energy is summed over those at one end. The first transition at that point whose mean Kane energy is 1 eV or more lies 0.19 eV higher.", "Some polarisation reaches 1 per μm at 6.63 eV, and at 6.75 eV all of them do, a spread of 0.12 eV. The first polarisation lies along b and the last at 34° from c, 90° apart.", "Up to 14 eV, the mean ε₂, smoothed by 0.1 eV, has 8 peaks, of which the lowest in energy and the most prominent are 0.57 at 7.5 eV, 2.4 at 8.1 eV, 2.4 at 10.1 eV and 2.3 at 10.7 eV."]}, "run_times": {"this_property": ["HSE06 single point with band energies (36 atoms, 15 k-points, bands at 8 k-points): 70 s on 16 vCPUs (Intel Xeon).", "r²SCAN+rVV10 single point with independent-particle optics (36 atoms, 32 k-points, 16-point k-mesh for the optics, 222 bands, k·p interpolation between the k-points): 39 s on 16 vCPUs (Intel Xeon).", "r²SCAN+rVV10 single point with independent-particle optics (36 atoms, 32 k-points, 1 k-point for the optics, 69 empty bands): 44 s on 16 vCPUs (Intel Xeon).", "Together these used 41 vCPU-minutes."]}}